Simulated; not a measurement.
{"formula": "ZnS", "space_group": "F-43m", "property": "a dopant's or impurity's charge states, levels and formation energy", "of": {"defect": "Au on Zn's site"}, "series": ["Guests on Zn's site in ZnS (F-43m)", "Au on Zn's site in different crystals"], "results": {"r²SCAN": {"method": {"name": "r²SCAN supercell at one k-point, searched from several starting structures in PBEsol, corrected for its size, and set against HSE06's band edges, with the energies of the states that are stable or nearly so from a larger supercell of 128 atoms", "program": "VASP 6.6.1 for the supercells and the alignment of the band edges, and our DFT code for the host's permittivities, gap in HSE06 and competing phases, with our own scripts for the search, the relaxations and the size correction", "known_error": "As it's run here, against 33 measured levels of 4d and 5d metals on a site (21 in Si or Ge), this method was 0.18 eV off on average, or 14% of the gap (35% at worst), and mostly too high, where guessing mid-gap is 26% off. Any that it didn't find in the gap (5) count as at its edge. That passed our mark. As it's run here, 23 levels of single acceptors were 0.20 eV from measured ones on average, or 48% of their mean depth, and mostly too deep. It gave no value for 1 more, which may be the harder ones. The tests of the method as it's run here weren't blind: the calculation, and our rules for which values count, were refined after results on those cases had been seen, though nothing was fitted to them. With earlier builds and no larger supercell, a blind test missed our pass mark on 15 acceptors, whose depths were 0.20 eV from measured ones on average (75% of the mean depth), and mostly too large. Localised holes have come out as much as 0.8 eV too deep, which for Zn in Ga₂O₃ was 108% of the measured depth. Formation energies were checked only for 8 interstitial 3d metals in Si, and were 0.43 eV (16%) from measured ones on average, and mostly too low.", "formation_energies": "They are VASP's, all raised by 0.04 eV, which is our DFT code's difference from it on single points at a charge of −1, each with its own elements. That is because VASP's PAW files here are lighter."}, "values": {"host_band_gap_in_HSE06_eV": 3.38, "stable_charges": [1, 0, -1], "transition_levels": [{"charges": "+1/0", "above_valence_band_eV": null, "below_conduction_band_eV": null}, {"charges": "0/-1", "rests_on": "the carrier's orbital in the distorted cell without it, which avoids self-interaction", "above_valence_band_eV": 1.3, "below_conduction_band_eV": 2.08, "kind": "hole localised at the defect"}], "formation_energy_with_fermi_level_at_valence_band_top_eV": {"+1": 0.94, "0": 1.36, "-1": 2.66}, "formation_energy_with_fermi_level_in_mid_gap_eV": 0.97, "growth_for_these_energies": {"favours_the_defect": "most", "chemical_potentials_from_elements_at_0_K_eV": {"Au": -0.26, "Zn": -1.97}, "in_equilibrium_with": ["solid AuS from our own calculations"]}, "unpaired_electrons": {"+1": 2, "0": 1, "-1": 0}, "capture_of_a_carrier": {"charge_before": 0, "captures": "electron", "zero_phonon_line_eV": 2.08, "relaxation_energy_eV": 0.28, "mean_phonon_energy_meV": 29, "huang_rhys_factor": 9.7, "classical_barrier_to_nonradiative_capture_eV": 2.87, "emission_peak_if_radiative_eV": 1.8, "emission_width_at_300_K_eV": 0.3}}, "bader_charges": {"method": "Bader's partition of r²SCAN's density in our DFT code, on VASP's structures and spins, in units of e. They are usually much smaller than formal charges.", "by_the_cell's_charge": {"+1": {"guest": 0.35, "atom_that_it_replaces": 0.97, "nearest_neighbours": [{"element": "S", "count": 4, "mean_charge": -0.75, "in_the_perfect_crystal": -0.97}]}, "−1": {"guest": 0.13, "atom_that_it_replaces": 0.97, "nearest_neighbours": [{"element": "S", "count": 4, "mean_charge": -0.89, "in_the_perfect_crystal": -0.97}]}}}, "second_code": {"method": "Our DFT code repeated the stable states in r²SCAN as single points on VASP's structures and spins, with its own PAW files and its own energies of the elements. It then searched each for a lower electronic state, with the spin free and the atoms held. The structures, the band edges, any change in a larger supercell and any hydrogen-like estimate are taken from the first calculation, so those aren't checked. For a localised carrier only the closed shell at its structure was repeated, since its energy is taken from that.", "levels_above_valence_band": {"(0/−1)": {"VASP_eV": 1.3, "dft_eV": 1.29, "difference_as_percent_of_the_gap": -0.2}}, "formation_energy_from_the_elements_in_mid_gap": {"VASP_eV": 2.65, "dft_eV": 2.68, "difference_as_percent": 1.4}, "search_by_charge": {"+1": "It found no state more than 0.05 eV lower.", "−1": "It found no state more than 0.05 eV lower."}}}, "HSE06": {"method": {"name": "HSE06 supercell at one k-point, with the atoms relaxed from where r²SCAN left them after a search in PBEsol, and corrected for its size, with r²SCAN's changes of energy in a larger supercell of 128 atoms", "program": "Our DFT code, after the semilocal runs in VASP 6.6.1, with our own scripts for the search, the relaxations and the size correction", "known_error": "As it's run here, against 33 measured levels of 4d and 5d metals on a site (21 in Si or Ge), this method was 0.12 eV off on average, or 10% of the gap (32% at worst), and mostly too high, where guessing mid-gap is 26% off. Any that it didn't find in the gap (6) count as at its edge. That passed our mark. As it's run here, 22 levels of single acceptors were 0.12 eV from measured ones on average, or 29% of their mean depth. It gave no value for 2 more, which may be the harder ones. The tests of the method as it's run here weren't blind: the calculation, and our rules for which values count, were refined after results on those cases had been seen, though nothing was fitted to them. It usually binds a localised hole less deeply than the study in r²SCAN does."}, "values": {"host_band_gap_eV": 3.38, "stable_charges": [1, 0, -1], "transition_levels": [{"charges": "+1/0", "above_valence_band_eV": 0.29, "below_conduction_band_eV": 3.09}, {"charges": "0/-1", "above_valence_band_eV": 1.06, "below_conduction_band_eV": 2.31}], "capture_of_a_carrier": {"charge_before": 0, "captures": "electron", "zero_phonon_line_eV": 2.31, "relaxation_energy_eV": 0.28, "mean_phonon_energy_meV": 32, "huang_rhys_factor": null, "classical_barrier_to_nonradiative_capture_eV": 3.63, "emission_peak_if_radiative_eV": 2.03, "emission_width_at_300_K_eV": 0.3}}}, "DD-RSH-CAM": {"method": {"name": "DD-RSH-CAM supercell at one k-point, with the atoms relaxed from where r²SCAN left them after a search in PBEsol, and corrected for its size, with r²SCAN's changes of energy in a larger supercell of 128 atoms", "program": "Our DFT code, after the semilocal runs in VASP 6.6.1, with our own scripts for the search, the relaxations and the size correction", "known_error": "As it's run here, against 31 measured levels of 4d and 5d metals on a site (21 in Si or Ge), this method was 0.17 eV off on average, or 13% of the gap (32% at worst), and mostly too high, where guessing mid-gap is 25% off. Any that it didn't find in the gap (6) count as at its edge. That passed our mark. It gave no value for 2 more. As it's run here, 20 levels of single acceptors were 0.53 eV from measured ones on average, or 122% of their mean depth, and mostly too deep. We count that as a miss. It gave no value for 4 more, which may be the harder ones. The tests of the method as it's run here weren't blind: the calculation, and our rules for which values count, were refined after results on those cases had been seen, though nothing was fitted to them. Localised holes have come out over 1 eV too deep, which for Li in MgO is over 150% of the measured depth."}, "values": {"host_band_gap_eV": 4.09, "stable_charges": [1, 0, -1], "transition_levels": [{"charges": "+1/0", "above_valence_band_eV": 0.62, "below_conduction_band_eV": 3.47}, {"charges": "0/-1", "above_valence_band_eV": 1.4, "below_conduction_band_eV": 2.69}], "capture_of_a_carrier": {"charge_before": 0, "captures": "electron", "zero_phonon_line_eV": 2.69, "relaxation_energy_eV": 0.32, "mean_phonon_energy_meV": 33, "huang_rhys_factor": null, "classical_barrier_to_nonradiative_capture_eV": 4.33, "emission_peak_if_radiative_eV": 2.37, "emission_width_at_300_K_eV": 0.32}}}}, "agreement": "The functionals r²SCAN, HSE06 and DD-RSH-CAM agree that this defect can turn positive (a donor level) or negative (an acceptor level), and that it is stable at a charge of +1, 0 and −1. A level counts here however deep it is, and needn't dope the crystal. Of the levels that can be compared, (0/−1) differs most: r²SCAN, HSE06 and DD-RSH-CAM put it 38%, 31% and 34% of the way up their gaps, and differ by 7% of the gap. Levels that aren't settled in r²SCAN are left out of this comparison, and may differ more. These results aren't independent: the hybrids start from r²SCAN's structures and spins, or from each other's, and try no other charge, and r²SCAN takes HSE06's band edges.", "formation_energy_from_the_elements_in_mid_gap": {"about": "The guest comes from its element at 0 K, and any atom that it replaces returns to its own, so no compound limits their chemical potentials. The Fermi level is in the middle of HSE06's gap, and each method has its own lowest charge there. The elements have r²SCAN's structures and magnetic orders in each method, but for weak moments and moves worth under 0.05 eV, and any change that r²SCAN found in a larger supercell is added in each. Unless it's noted otherwise, the r²SCAN and rev-vdW-DF2 values are VASP's, shifted by our DFT code's difference from it on single points in r²SCAN. The HSE06 value comes from the same code and supercells as its levels, with no dispersion forces. The rev-vdW-DF2 value comes from single points in VASP on r²SCAN's structures and spins, at each charge within 0.5 eV of the lowest in r²SCAN. HSE06's and rev-vdW-DF2's formation energies haven't been checked against measurements.", "r²SCAN": {"program": "VASP, shifted towards our DFT code", "charge": -1, "energy_eV": 2.68}, "HSE06": {"program": "our DFT code", "charge": -1, "energy_eV": 2.71, "by_charge_with_fermi_level_at_valence_band_top_eV": {"+1": 3.04, "0": 3.33, "−1": 4.4}}, "rev-vdW-DF2": {"program": "VASP, shifted towards our DFT code", "charge": -1, "energy_eV": 2.55}, "agreement": {"on_the_sign": "they agree", "spread_eV": 0.16, "spread_as_percent_of_the_mean_size": 6}}, "explaining_quantities": {"about": "These are for the first supercell, and the charges that came out stable, except those whose energy is only an estimate. Each functional relaxes from the last one's structure, and stops once it's predicted to gain under 8 meV more (16 in r²SCAN, after its first step), so distances may be a few hundredths of an Å off its own minimum, or still the last one's. One k-point can split bonds that should be equal, by as much as 6% for a soft centre in a narrow gap, and so a splitting of that size doesn't show a real distortion. A guest's move off its site may be false too. Orbitals are Kohn–Sham ones at the supercell's one k-point, which misses the band edges, and count from that functional's own valence-band top with no correction for the cell's charge, so they aren't transition levels. The nearest atoms needn't all be bonded.", "host_band_edges_on_r²SCAN's_structure_with_the_mean_potentials_aligned": {"r²SCAN": {"valence_band_top_eV": 0.0, "conduction_band_bottom_eV": 2.7}, "HSE06": {"valence_band_top_eV": -0.45, "conduction_band_bottom_eV": 2.92}}, "host_static_permittivity_in_r²SCAN_principal_values": [8.5, 8.5, 8.5], "r²SCAN": {"moments_and_shares": "within VASP's atomic spheres", "nearest_atoms_of_the_replaced_atom_Å": {"S": [2.33, 2.33, 2.34, 2.34]}, "by_charge": {"+1": {"nearest_atoms_Å": {"S": [2.4, 2.4, 2.49, 2.49]}, "guest_off_its_site_Å": 0.18, "largest_move_of_a_host_atom_Å": 0.19, "the_cell's_moment_μB": 2, "moment_on_the_guest_μB": 0.41, "highest_filled_orbital": {"eV": -0.04, "percent_on_the_guest": 6}, "lowest_empty_orbital": {"eV": 0.22, "percent_on_the_guest": 34}}, "0": {"nearest_atoms_Å": {"S": [2.44, 2.44, 2.45, 2.45]}, "guest_off_its_site_Å": 0.09, "largest_move_of_a_host_atom_Å": 0.17, "percent_of_the_trapped_carrier_on_the_guest": 45}, "-1": {"nearest_atoms_Å": {"S": [2.38, 2.39, 2.5, 2.73]}, "guest_off_its_site_Å": 0.41, "largest_move_of_a_host_atom_Å": 0.23, "the_cell's_moment_μB": 0, "highest_filled_orbital": {"eV": 0.7, "percent_on_the_guest": 41}, "lowest_empty_orbital": {"eV": 3.66, "percent_on_the_guest": 1}}}}, "HSE06": {"moments_and_shares": "Hirshfeld's and Voronoi's, in our DFT code", "nearest_atoms_of_the_replaced_atom_Å": {"S": [2.33, 2.33, 2.34, 2.34]}, "by_charge": {"+1": {"nearest_atoms_Å": {"S": [2.37, 2.37, 2.48, 2.48]}, "guest_off_its_site_Å": 0.24, "largest_move_of_a_host_atom_Å": 0.2, "the_cell's_moment_μB": 2, "moment_on_the_guest_μB": 0.52, "highest_filled_orbital": {"eV": -0.1, "percent_on_the_guest": 3}, "lowest_empty_orbital": {"eV": 0.79, "percent_on_the_guest": 24}}, "0": {"nearest_atoms_Å": {"S": [2.43, 2.44, 2.45, 2.45]}, "guest_off_its_site_Å": 0.08, "largest_move_of_a_host_atom_Å": 0.17, "the_cell's_moment_μB": 1, "moment_on_the_guest_μB": 0.33, "highest_filled_orbital": {"eV": 0.22, "percent_on_the_guest": 24}, "lowest_empty_orbital": {"eV": 1.17, "percent_on_the_guest": 32}}, "-1": {"nearest_atoms_Å": {"S": [2.37, 2.38, 2.49, 2.69]}, "guest_off_its_site_Å": 0.4, "largest_move_of_a_host_atom_Å": 0.22, "the_cell's_moment_μB": 0, "highest_filled_orbital": {"eV": 0.68, "percent_on_the_guest": 30}, "lowest_empty_orbital": {"eV": 4.38, "percent_on_the_guest": 1}}}}, "DD-RSH-CAM": {"moments_and_shares": "Hirshfeld's and Voronoi's, in our DFT code", "nearest_atoms_of_the_replaced_atom_Å": {"S": [2.33, 2.33, 2.34, 2.34]}, "by_charge": {"+1": {"nearest_atoms_Å": {"S": [2.36, 2.37, 2.48, 2.48]}, "guest_off_its_site_Å": 0.27, "largest_move_of_a_host_atom_Å": 0.21, "the_cell's_moment_μB": 2, "moment_on_the_guest_μB": 0.52, "highest_filled_orbital": {"eV": -0.13, "percent_on_the_guest": 2}, "lowest_empty_orbital": {"eV": 1.43, "percent_on_the_guest": 23}}, "0": {"nearest_atoms_Å": {"S": [2.42, 2.42, 2.45, 2.46]}, "guest_off_its_site_Å": 0.07, "largest_move_of_a_host_atom_Å": 0.17, "the_cell's_moment_μB": 1, "moment_on_the_guest_μB": 0.34, "highest_filled_orbital": {"eV": 0.26, "percent_on_the_guest": 22}, "lowest_empty_orbital": {"eV": 1.84, "percent_on_the_guest": 33}}, "-1": {"nearest_atoms_Å": {"S": [2.38, 2.39, 2.49, 2.66]}, "guest_off_its_site_Å": 0.4, "largest_move_of_a_host_atom_Å": 0.23, "the_cell's_moment_μB": 0, "highest_filled_orbital": {"eV": 0.7, "percent_on_the_guest": 28}, "lowest_empty_orbital": {"eV": 5.14, "percent_on_the_guest": 1}}}}}, "structure": {"host": {"relaxed_in": "r²SCAN", "relaxed_by": "our DFT code", "cell": {"a": 5.39}, "sites": [["Zn", "4a", 0, 0, 0], ["S", "4c", 0.25, 0.25, 0.25]], "starting_structure": "a measured one from the Crystallography Open Database"}, "defect_in_r²SCAN": {"supercell_vectors_Å": [[-8.085, 0.0, 8.085], [0.0, 8.085, 8.085], [-8.085, 8.085, 0.0]], "the_16_nearest_atoms_from_the_guest_by_charge_Å": {"+1": [["S", -1.47, 1.18, -1.48], ["S", 1.48, 1.17, 1.48], ["S", -1.37, -1.54, 1.39], ["S", 1.39, -1.54, -1.37], ["Zn", -2.72, 2.52, 0.0], ["Zn", 2.72, 2.52, 0.0], ["Zn", 0.0, 2.52, 2.73], ["Zn", 0.01, 2.53, -2.72], ["Zn", -2.71, -0.13, 2.72], ["Zn", 2.72, -0.13, -2.71], ["Zn", -2.75, -0.24, -2.76], ["Zn", 2.77, -0.24, 2.77], ["Zn", -2.7, -2.87, -0.02], ["Zn", -0.02, -2.87, -2.7], ["Zn", 2.71, -2.87, 0.03], ["Zn", 0.03, -2.87, 2.71]], "0": [["S", 1.34, -1.52, -1.35], ["S", -1.35, -1.51, 1.36], ["S", 1.43, 1.35, 1.46], ["S", -1.45, 1.35, -1.44], ["Zn", 2.7, 2.64, 0.02], ["Zn", 2.67, -0.09, -2.67], ["Zn", -2.67, -0.08, 2.68], ["Zn", -0.02, 2.64, -2.71], ["Zn", -2.72, 2.64, 0.0], ["Zn", -0.01, 2.64, 2.73], ["Zn", 2.7, -0.08, 2.73], ["Zn", -2.72, -0.08, -2.7], ["Zn", 2.69, -2.8, 0.03], ["Zn", -0.04, -2.8, -2.7], ["Zn", -2.71, -2.8, -0.02], ["Zn", 0.02, -2.8, 2.71]], "-1": [["S", -1.64, 1.11, -1.32], ["S", 1.33, 1.11, 1.65], ["S", 1.26, -1.77, -1.24], ["S", -1.5, -1.7, 1.52], ["Zn", -0.16, 2.36, -2.55], ["Zn", 2.56, 2.36, 0.18], ["Zn", 2.55, -0.37, -2.53], ["Zn", -2.87, 2.36, 0.15], ["Zn", -0.14, 2.36, 2.88], ["Zn", -2.87, -0.35, -2.55], ["Zn", 2.56, -0.35, 2.88], ["Zn", -0.14, -3.03, -2.52], ["Zn", 2.53, -3.03, 0.16], ["Zn", -2.81, -0.38, 2.83], ["S", 1.2, 3.68, -1.18], ["Zn", -2.81, -3.0, 0.2]]}}}, "notes": {"on all the methods": ["Charges from +3 to −1 were calculated, in a supercell of 54 atoms whose images lie 11.4 Å apart. There, at one mean-value k-point, away from Γ, VASP relaxed 31 defect structures with PBEsol, and then, with r²SCAN, the best at each charge that the defect held. A relaxation stops, often at its first step in the second functional, once it is predicted to gain under 4 meV more in the first or 8 meV in the second (16 after its first step), and that gain is counted. One that runs out of steps may have up to 50 meV left. The size correction (after Kumagai and Oba) uses a static permittivity of 8.5. Of the structures in PBEsol, 12 began from random distortions, at charges of +1, 0 and −1. Where PBEsol left other forms near the best there, the lowest few were relaxed in r²SCAN too. That stage found no clearly lower state that is counted. Since the first supercell's size can decide between close structures, two more of them, at a charge of −1, were relaxed in r²SCAN in a larger one too. No clearly lower state came of that.", "Only the nearest neighbours are listed, so longer bonds may be left out.", "Every value leaves out spin–orbit coupling, which in r²SCAN narrows the host's gap by 0.02 eV (1%). It is strong in the 5d shell of Au, so any level or spin that involves that shell is less sure.", "The host was relaxed with its symmetry kept. On a coarser k-mesh that both codes took, VASP's gap with the supercell's PAW files differs from our DFT code's in HSE06 by −0.023 eV (−0.7%), and in DD-RSH-CAM by −0.018 eV (−0.4%).", "DD-RSH-CAM's share of exact exchange comes from the electronic permittivity in r²SCAN, and wasn't made self-consistent. Fitted to the screening in the random-phase approximation on r²SCAN's bands, its inverse range is 1.30 Å⁻¹.", "The search can still miss a lower structure. In 91 settled defects of a random sample, twelve further random starting structures at each charge that they held lowered the least energy at some Fermi level by over 0.1 eV in 11, in r²SCAN's first supercell. The median of those falls was 0.4 eV (17% of the gap), and the largest 1.9 eV. Counting unstable charges too, 27 of 424 states fell by over 0.1 eV. This record's values include no such further random structures.", "To scale any error here, 0.1 eV is 3% of this crystal's gap in HSE06. The tests and other runs of ours that the methods' notes cite mostly used earlier builds of the programs."], "on r²SCAN": ["Aligned by the mean electrostatic potential, HSE06's valence-band top lies 0.45 eV below r²SCAN's, and its conduction-band bottom 0.22 eV above r²SCAN's, whose gap is 2.70 eV with the supercell's settings. Unless it is said below, a deep level stays put while those edges move, so its depth changes by that edge's shift.", "With r²SCAN, VASP also relaxed the states that are stable or nearly so in a larger supercell, of 128 atoms whose images lie 15.2 Å apart, and corrected them likewise. That changed their energies by +0.08 eV at +1, +0.08 eV at 0, +0.07 eV at 0 with the hole trapped, +0.04 eV at 0 with the hole trapped in another way and 0.00 eV at −1. The results include those changes, while the structures and the relaxation that follows a capture are the first cell's. Any other charge takes the change of the nearest one that was repeated without a trapped carrier. Counting from the valence-band top, the first cell alone gave (+1/0) unsettled at 0.43 eV; (0/−1) at 1.37 eV.", "The level (+1/0) isn't settled, since if the localised hole comes out too deep, it comes out too near the valence band. The crossing (+1/−1) doesn't depend on that, and lies 0.86 eV above the valence-band top. At the level (0/−1) the hole is localised on a single Au (one with 4 S neighbours). Its energy is taken from the orbital that it empties, in the distorted cell with that orbital filled, since r²SCAN would spread it out, and moves with the valence-band top from r²SCAN to HSE06.", "At a charge of +1, with two unpaired electrons and 55% of the atoms' spin on one Au and two S, it has 4 S at 2.40 to 2.49 Å, where Zn had 4 S at 2.33 Å. At a charge of −1, it has 4 S at 2.38 to 2.73 Å, where Zn had 4 S at 2.33 Å, and lies 0.4 Å off the site. At a charge of 0 the defect has the localised hole. 45% of its orbital is on one Au, with 31% in all on two S nearby. The Au's 4 bonds to S, of 2.38 to 2.73 Å, change by between −0.29 and +0.07 Å. The Au moves 0.30 Å relative to those neighbours.", "At a charge of 0 the defect can capture an electron from the conduction-band bottom, which frees 2.08 eV. The atoms then move, by 4.7 amu^½ Å in mass-weighted distance, and give 0.28 eV to phonons, so the emission peaks at 1.80 eV. Of that relaxation, 0.12 eV is the correction for the cell's size, mostly for the ions' polarisation beyond it. The motion and its forces are only those within the cell. By the forces that set off that motion, the phonons' mean energy is 29 meV, and so the Huang–Rhys factor is 9.7. That makes the band 0.21 eV wide at half its height in the cold, and 0.30 eV at 300 K. The two states' parabolas cross 2.9 eV up, which is the classical barrier to capture without light. Any error in HSE06's gap passes into these energies. Stiff modes rule the phonons' mean energy, so the Huang–Rhys factor is a lower bound. This isn't the light of a transition within Au's own d or f shells, which wasn't calculated. In our tests of an earlier version of this method in GaN, emission peaks were 0.15 to 0.9 eV too low, or 4 to 26% of its gap.", "Where Au has a partly filled d or f shell, its levels are less sure, since r²SCAN misplaces such a shell.", "These numbers aren't settled, and are only for information. With the Fermi level at the valence-band top, the formation energy came out at 2.29 eV at a charge of +3. Counted from the valence-band top, the runs put the level (+1/0) at 0.42 eV.", "With the Fermi level less than 0.71 eV below the conduction-band bottom its energy is below zero, so it would form until it had pushed the Fermi level back.", "HSE06 often makes so wide a gap too narrow, by a few tenths of an eV or, in the widest, by over 2 eV, so levels may lie further from one edge or both than is given, and one just inside the true gap may be missed. The edges' error also passes into the formation energies of charged states, and of those with a shallow or localised carrier.", "The chemical potentials rest on energies at 0 K in r²SCAN, by our DFT code, of the elements, the host and any competing phases, each relaxed within its symmetry and searched for lower magnetic states in small cells. Those phases were picked from lists of known and predicted crystals by earlier calculations and learned potentials' estimates, so one may have been missed. Unmeasured cells that seem to be only the host with a little of the guest weren't counted.", "The formation energy depends only on the difference between the two chemical potentials, and other pairs may give the same.", "The potentials depend on a compound of which our lists have no measured structure. If it isn't really so stable, the defect would usually cost less."], "on HSE06": ["Our DFT code then relaxed the perfect cell and five of the defect's structures in HSE06, on the same lattice. The perfect cell's atoms hardly moved. The valence-band top is the perfect cell's highest level, moved by HSE06's step from its k-point to the true top, and the gap of 3.4 eV is HSE06's by our DFT code.", "At each structure's end our DFT code searched for a lower electronic state, with the net spin free. The atoms were held in that search, so it can miss a state that is lower only once they have moved. For the states that count it found none more than 0.03 eV lower.", "With r²SCAN, VASP also relaxed the states that are stable or nearly so in a larger supercell, of 128 atoms whose images lie 15.2 Å apart, and corrected them likewise. That changed their energies by +0.08 eV at +1, +0.07 eV at 0 and 0.00 eV at −1. HSE06 wasn't run in that cell, and its energies at those charges are given the same changes. Any other charge takes the change of the nearest one that was repeated without a trapped carrier. Where its own hole is spread and not trapped, that state takes the change of the one without it.", "As the Fermi level rises through the gap, the defect's charge goes from +1 to 0, then −1. (+1/0) lies 0.29 eV above the valence-band top and 3.09 eV below the conduction-band bottom. (0/−1) lies 1.06 eV above the valence-band top and 2.31 eV below the conduction-band bottom.", "Counting from the valence-band top, the study from r²SCAN's energies, in the same gap, has (+1/0) unsettled at 0.42 eV; (0/−1) at 1.30 eV. That study's energy at a charge of 0 isn't plain r²SCAN's, whose self-interaction tends to spread a carrier. The trapped hole's energy is taken from its orbital, as calculated in the same structure without that carrier.", "At a charge of +1, with two unpaired electrons and 60% of the atoms' spin on one Au and two S, it has 4 S at 2.37 to 2.48 Å, where Zn had 4 S at 2.33 Å. At a charge of 0, with one unpaired electron and 75% of the atoms' spin on one Au and two S, it has 4 S at 2.44 Å, where Zn had 4 S at 2.33 Å. At a charge of −1, it has 4 S at 2.37 to 2.69 Å, where Zn had 4 S at 2.33 Å, and lies 0.4 Å off the site.", "The defect's own relaxation in HSE06 gained 0.05 eV at +3, 0.02 eV at +1, 0.01 eV at 0 and 0.01 eV at −1. With self-interaction taken out, the study in r²SCAN traps a hole 1.30 eV from the valence-band top, at a charge of 0. Methods can differ by half an eV or more on such a carrier, even on one structure.", "At a charge of 0 the defect can capture an electron from the conduction-band bottom, which frees 2.31 eV. The atoms then move, by 4.8 amu^½ Å in mass-weighted distance, and give 0.28 eV to phonons, so the emission peaks at 2.03 eV. Of that relaxation, 0.12 eV is the correction for the cell's size, mostly for the ions' polarisation beyond it. The motion and its forces are only those within the cell. By the forces that set off that motion, the phonons' mean energy is 32 meV. That makes the band 0.22 eV wide at half its height in the cold, and 0.30 eV at 300 K. The two states' parabolas cross 3.6 eV up, which is the classical barrier to capture without light. Any error in HSE06's gap passes into these energies. Stiff modes rule the phonons' mean energy, and far softer ones the atoms' motion, so that Huang–Rhys factor can't be trusted. This isn't the light of a transition within Au's own d or f shells, which wasn't calculated. This hybrid's light, as it's calculated here, wasn't checked against measurement.", "Where Au has a partly filled d or f shell, its levels are less sure, since its starting structures and spins come from semilocal functionals, and a hybrid too can misplace such a shell.", "HSE06 often makes so wide a gap too narrow, by a few tenths of an eV or, in the widest, by over 2 eV, so levels may lie further from one edge or both than is given, and one just inside the true gap may be missed.", "The search can miss holes that are trapped on separate anions, and the hybrid was given a further start for them only where its notes say so, on one choice of atoms. So a state with several holes may lie lower than any here, by some tenths of an eV or more, which would move or add levels on the valence band's side."], "on DD-RSH-CAM": ["Our DFT code then relaxed the perfect cell and five of the defect's structures in DD-RSH-CAM, on the same lattice. The perfect cell's atoms hardly moved. The valence-band top is the perfect cell's highest level, moved by DD-RSH-CAM's step from its k-point to the true top, and the gap of 4.1 eV is DD-RSH-CAM's by our DFT code. DD-RSH-CAM's share of exact exchange falls from 100% at short range to 18% at long range, which is the inverse of the crystal's electronic permittivity, and is half way between at 0.4 Å.", "At each structure's end our DFT code searched for a lower electronic state, with the net spin free. The atoms were held in that search, so it can miss a state that is lower only once they have moved. At a charge of +3 it found a state 0.05 eV lower, with a net moment of 0.0 μB, which isn't counted, since a carrier is in a band or a wide orbital there, which gains too much by exchange with itself in so small a cell.", "With r²SCAN, VASP also relaxed the states that are stable or nearly so in a larger supercell, of 128 atoms whose images lie 15.2 Å apart, and corrected them likewise. That changed their energies by +0.08 eV at +1, +0.07 eV at 0 and 0.00 eV at −1. DD-RSH-CAM wasn't run in that cell, and its energies at those charges are given the same changes. Any other charge takes the change of the nearest one that was repeated without a trapped carrier. Where its own hole is spread and not trapped, that state takes the change of the one without it.", "As the Fermi level rises through the gap, the defect's charge goes from +1 to 0, then −1. (+1/0) lies 0.62 eV above the valence-band top and 3.47 eV below the conduction-band bottom. (0/−1) lies 1.40 eV above the valence-band top and 2.69 eV below the conduction-band bottom.", "Counting from the valence-band top, the study from r²SCAN's energies, in HSE06's gap of 3.4 eV, has (+1/0) unsettled at 0.42 eV; (0/−1) at 1.30 eV. That puts (0/−1) 2.08 eV below HSE06's conduction-band bottom. That study's energy at a charge of 0 isn't plain r²SCAN's, whose self-interaction tends to spread a carrier. The trapped hole's energy is taken from its orbital, as calculated in the same structure without that carrier.", "At a charge of +1, with two unpaired electrons and 64% of the atoms' spin on one Au and two S, it has 4 S at 2.36 to 2.48 Å, where Zn had 4 S at 2.33 Å, and lies 0.3 Å off the site. At a charge of 0, with one unpaired electron and 79% of the atoms' spin on one Au and two S, it has 4 S at 2.42 to 2.46 Å, where Zn had 4 S at 2.33 Å. At a charge of −1, it has 4 S at 2.38 to 2.66 Å, where Zn had 4 S at 2.33 Å, and lies 0.4 Å off the site.", "The defect's own relaxation in DD-RSH-CAM gained 0.12 eV at +3, 0.05 eV at +1, 0.03 eV at 0 and 0.01 eV at −1. With self-interaction taken out, the study in r²SCAN traps a hole 1.30 eV from the valence-band top, at a charge of 0. Methods can differ by half an eV or more on such a carrier, even on one structure.", "At a charge of 0 the defect can capture an electron from the conduction-band bottom, which frees 2.69 eV. The atoms then move, by 4.9 amu^½ Å in mass-weighted distance, and give 0.32 eV to phonons, so the emission peaks at 2.37 eV. Of that relaxation, 0.13 eV is the correction for the cell's size, mostly for the ions' polarisation beyond it. The motion and its forces are only those within the cell. By the forces that set off that motion, the phonons' mean energy is 33 meV. That makes the band 0.24 eV wide at half its height in the cold, and 0.32 eV at 300 K. The two states' parabolas cross 4.3 eV up, which is the classical barrier to capture without light. Any error in DD-RSH-CAM's gap passes into these energies. Stiff modes rule the phonons' mean energy, and far softer ones the atoms' motion, so that Huang–Rhys factor can't be trusted. This isn't the light of a transition within Au's own d or f shells, which wasn't calculated. This hybrid's light, as it's calculated here, wasn't checked against measurement.", "Where Au has a partly filled d or f shell, its levels are less sure, since its starting structures and spins come from semilocal functionals, and a hybrid too can misplace such a shell.", "The search can miss holes that are trapped on separate anions, and the hybrid was given a further start for them only where its notes say so, on one choice of atoms. So a state with several holes may lie lower than any here, by some tenths of an eV or more, which would move or add levels on the valence band's side."]}, "run_times": ["HSE06 single point, with a search for lower states, in our DFT code, 2 runs (54 atoms): 90 to 101 s each on 8 vCPUs (AMD EPYC, Intel Xeon).", "HSE06 relaxation, with a search for lower states, in our DFT code, 7 runs (54 atoms): 49 to 1,440 s each on 8 vCPUs (AMD EPYC, Intel Xeon).", "HSE06 band edges of the host in our DFT code (2 atoms): 5 s on 16 vCPUs (AMD EPYC).", "DD-RSH-CAM single point, with a search for lower states, in our DFT code, 2 runs (54 atoms): 96 to 145 s each on 8 vCPUs (AMD EPYC).", "DD-RSH-CAM relaxation, with a search for lower states, in our DFT code, 7 runs (54 atoms): 76 to 1,458 s each on 8 vCPUs (AMD EPYC, Intel Xeon).", "DD-RSH-CAM band edges of the host in our DFT code (2 atoms): 6 s on 16 vCPUs (AMD EPYC).", "HSE06 single point of a reference in our DFT code, 2 runs (1 to 2 atoms): 9 to 24 s each on 8 vCPUs (AMD EPYC).", "r²SCAN single point, with a search for lower states, in our DFT code, 4 runs (54 atoms): 26 to 148 s each on 8 vCPUs (AMD EPYC, Intel Xeon).", "r²SCAN single point of a reference in our DFT code, 2 runs (1 to 2 atoms): 3 to 15 s each on 8 vCPUs (AMD EPYC, Intel Xeon)."]}